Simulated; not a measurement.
{"material": "amorphous Mg₀.₈La₀.₂O₁.₁ on 4H-SiC", "family": "amorphous insulators on GaN and silicon carbide", "design": {"channel": "4H-SiC", "host": "Mg", "guest": "La", "share": 0.2, "nitrogen": 0}, "what": "one periodic stack of amorphous Mg₀.₈La₀.₂O₁.₁ and 4H-SiC(0001), with two interfaces", "formula": "La10Mg40C120H24O67Si120", "method": "Quenched from the melt with the learned potential PET-MAD, and partly relaxed in r²SCAN with the channel's inner planes held. The barriers use this stack's line-up, HSE06 edges for the channel, and dielectric-dependent PBE0 edges for the vibrating glass. The channel is two mirrored halves, whose backs are capped with hydrogen and face each other across a gap.", "check_against_measurements": {"summary": "Barriers for holes were compared with 18 photoemission values from three groups, mostly of simple oxides on GaN. A change of insulator within one group's values was 0.63 eV off, against 1.03 eV for predicting no change, but among the metal oxides alone it was hardly better than predicting no change. Barriers for electrons failed the same check (1.6 eV off, no better than no change), and oxynitrides, the interface's own dipole and the other properties are unchecked.", "properties": {"barrier for holes": {"bar": "missed, with an error in a change of 0.63 eV, where 0.5 was allowed and predicting no change gives 1.03", "least_change_taken_as_resolved": "0.65 eV"}}, "failed": {"barrier for electrons": "an error in a change of 1.63 eV, against a bar of 0.50 and 1.60 for predicting no change"}}, "known_limit": "Against 12 measured cases on GaN and SiC, ten of this method's conduction edges were within about 0.8 eV, as often high as low. MgO's was about 3 eV too low, and that of an oxide of Al and Ti 1.5 eV too high. So a change in the barrier for electrons between insulators was no better than predicting none.", "caveats": ["By our own rule, a cell is partly crystallised if its cations' strongest Bragg peak is over half a perfect crystal's. Glassy ones have 0.15 to 0.4 of it, and some lie between.", "The hybrid's gaps of these glasses can miss those of real films by about 2 eV either way. Silica's is 9.9 eV against a measured 8.9 (Afanas'ev and Stesmans, 2000), and MgO's barriers on GaN are 2.3 eV for holes and 0.1 for electrons, against a measured 1.2 and 2.8 (Supardan and colleagues, 2019)."], "why_null": "On GaN, this method put the conduction edge about 3 eV too low for MgO, and 1.5 eV too high for an oxide of Al and Ti, so it gives no barrier for electrons for insulators like those.", "quench_ps": 13.8, "partly_crystallised": false, "strongest_bragg_peak_of_the_cations": 0.216, "barriers_ev": {"electrons": null, "holes": 1.506}, "r2scan_gap_at_one_k_point_ev": 1.189, "largest_force_left_ev_angstrom": 0.023, "structure_from_learned_potential": {"lattice_angstrom": [[9.228, 5.328, 0.0], [-9.228, 5.328, 0.0], [0.0, 0.0, 44.952]], "sites_fractional": [["Si", 0.9966, 0.499, 0.6098], ["Si", 0.1677, 0.8328, 0.6093], ["Si", 0.9991, 0.0003, 0.6114], ["Si", 0.1657, 0.3314, 0.6096], ["Si", 0.327, 0.6612, 0.6098], ["Si", 0.3316, 0.166, 0.6098], ["Si", 0.4936, 0.4976, 0.6091], ["Si", 0.6639, 0.8339, 0.6116], ["Si", 0.4978, 0.9979, 0.6095], ["Si", 0.6645, 0.3352, 0.6092], ["Si", 0.8336, 0.6692, 0.6105], ["Si", 0.8303, 0.1641, 0.6092], ["C", 0.1639, 0.6649, 0.5955], ["C", 0.3332, 0.0001, 0.5957], ["C", 0.1647, 0.1648, 0.5959], ["C", 0.3294, 0.4982, 0.5951], ["C", 0.4969, 0.8306, 0.5966], ["C", 0.4973, 0.3329, 0.5954], ["C", 0.6645, 0.667, 0.5969], ["C", 0.8312, 0.9972, 0.5966], ["C", 0.6638, 0.1661, 0.5958], ["C", 0.8316, 0.5015, 0.596], ["C", 0.0002, 0.8344, 0.5963], ["C", 0.9983, 0.3322, 0.5959], ["Si", 0.1661, 0.6663, 0.5536], ["Si", 0.3334, 0.0002, 0.5536], ["Si", 0.166, 0.166, 0.5538], ["Si", 0.3324, 0.4996, 0.5534], ["Si", 0.4997, 0.8328, 0.554], ["Si", 0.4994, 0.3331, 0.5535], ["Si", 0.6664, 0.6671, 0.5541], ["Si", 0.833, 0.9991, 0.5541], ["Si", 0.666, 0.1665, 0.5536], ["Si", 0.8331, 0.5005, 0.5537], ["Si", 0.9999, 0.8336, 0.554], ["Si", 0.9998, 0.3333, 0.5538], ["C", 0.1667, 0.5, 0.5397], ["C", 0.3333, 0.8333, 0.5397], ["C", 0.1667, 1.0, 0.5397], ["C", 0.3333, 0.3333, 0.5397], ["C", 0.5, 0.6667, 0.5397], ["C", 0.5, 0.1667, 0.5397], ["C", 0.6667, 0.5, 0.5397], ["C", 0.8333, 0.8333, 0.5397], ["C", 0.6667, 1.0, 0.5397], ["C", 0.8333, 0.3333, 0.5397], ["C", 0.0, 0.6667, 0.5397], ["C", 0.0, 0.1667, 0.5397], ["Si", 0.1667, 0.5, 0.4976], ["Si", 0.3333, 0.8333, 0.4976], ["Si", 0.1667, 1.0, 0.4976], ["Si", 0.3333, 0.3333, 0.4976], ["Si", 0.5, 0.6667, 0.4976], ["Si", 0.5, 0.1667, 0.4976], ["Si", 0.6667, 0.5, 0.4976], ["Si", 0.8333, 0.8333, 0.4976], ["Si", 0.6667, 1.0, 0.4976], ["Si", 0.8333, 0.3333, 0.4976], ["Si", 0.0, 0.6667, 0.4976], ["Si", 0.0, 0.1667, 0.4976], ["C", 0.1667, 0.6667, 0.4836], ["C", 0.3333, 0.0, 0.4836], ["C", 0.1667, 0.1667, 0.4836], ["C", 0.3333, 0.5, 0.4836], ["C", 0.5, 0.8333, 0.4836], ["C", 0.5, 0.3333, 0.4836], ["C", 0.6667, 0.6667, 0.4836], ["C", 0.8333, 0.0, 0.4836], ["C", 0.6667, 0.1667, 0.4836], ["C", 0.8333, 0.5, 0.4836], ["C", 0.0, 0.8333, 0.4836], ["C", 0.0, 0.3333, 0.4836], ["Si", 0.1667, 0.6667, 0.4416], ["Si", 0.3333, 0.0, 0.4416], ["Si", 0.1667, 0.1667, 0.4416], ["Si", 0.3333, 0.5, 0.4416], ["Si", 0.5, 0.8333, 0.4416], ["Si", 0.5, 0.3333, 0.4416], ["Si", 0.6667, 0.6667, 0.4416], ["Si", 0.8333, 0.0, 0.4416], ["Si", 0.6667, 0.1667, 0.4416], ["Si", 0.8333, 0.5, 0.4416], ["Si", 0.0, 0.8333, 0.4416], ["Si", 0.0, 0.3333, 0.4416], ["C", 1.0, 0.5, 0.4277], ["C", 0.1667, 0.8333, 0.4277], ["C", 0.0, 0.0, 0.4277], ["C", 0.1667, 0.3333, 0.4277], ["C", 0.3333, 0.6667, 0.4277], ["C", 0.3333, 0.1667, 0.4277], ["C", 0.5, 0.5, 0.4277], ["C", 0.6667, 0.8333, 0.4277], ["C", 0.5, 1.0, 0.4277], ["C", 0.6667, 0.3333, 0.4277], ["C", 0.8333, 0.6667, 0.4277], ["C", 0.8333, 0.1667, 0.4277], ["Si", 1.0, 0.5, 0.3856], ["Si", 0.1667, 0.8333, 0.3856], ["Si", 0.0, 0.0, 0.3856], ["Si", 0.1667, 0.3333, 0.3856], ["Si", 0.3333, 0.6667, 0.3856], ["Si", 0.3333, 0.1667, 0.3856], ["Si", 0.5, 0.5, 0.3856], ["Si", 0.6667, 0.8333, 0.3856], ["Si", 0.5, 1.0, 0.3856], ["Si", 0.6667, 0.3333, 0.3856], ["Si", 0.8333, 0.6667, 0.3856], ["Si", 0.8333, 0.1667, 0.3856], ["C", 0.1667, 0.6667, 0.3716], ["C", 0.3333, 0.0, 0.3716], ["C", 0.1667, 0.1667, 0.3716], ["C", 0.3333, 0.5, 0.3716], ["C", 0.5, 0.8333, 0.3716], ["C", 0.5, 0.3333, 0.3716], ["C", 0.6667, 0.6667, 0.3716], ["C", 0.8333, 0.0, 0.3716], ["C", 0.6667, 0.1667, 0.3716], ["C", 0.8333, 0.5, 0.3716], ["C", 0.0, 0.8333, 0.3716], ["C", 0.0, 0.3333, 0.3716], ["H", 0.1667, 0.6667, 0.3478], ["H", 0.3333, 0.0, 0.3478], ["H", 0.1667, 0.1667, 0.3478], ["H", 0.3333, 0.5, 0.3478], ["H", 0.5, 0.8333, 0.3478], ["H", 0.5, 0.3333, 0.3478], ["H", 0.6667, 0.6667, 0.3478], ["H", 0.8333, 0.0, 0.3478], ["H", 0.6667, 0.1667, 0.3478], ["H", 0.8333, 0.5, 0.3478], ["H", 0.0, 0.8333, 0.3478], ["H", 0.0, 0.3333, 0.3478], ["Si", 0.003, 0.5043, 0.0007], ["Si", 0.1712, 0.8355, 0.9996], ["Si", 0.0026, 0.0088, 0.0007], ["Si", 0.1725, 0.3399, 0.0002], ["Si", 0.3379, 0.6718, 0.0019], ["Si", 0.3336, 0.1671, 0.9997], ["Si", 0.501, 0.501, 0.9997], ["Si", 0.6696, 0.8383, 0.0], ["Si", 0.5003, 0.0039, 0.9988], ["Si", 0.6713, 0.3395, 0.9985], ["Si", 0.837, 0.673, 0.9993], ["Si", 0.8357, 0.1706, 0.9992], ["C", 0.169, 0.6703, 0.0147], ["C", 0.3344, 0.0014, 0.014], ["C", 0.17, 0.172, 0.0145], ["C", 0.3376, 0.5038, 0.0147], ["C", 0.504, 0.8398, 0.0145], ["C", 0.502, 0.3352, 0.0135], ["C", 0.6683, 0.669, 0.0134], ["C", 0.8348, 0.0044, 0.0146], ["C", 0.6688, 0.1711, 0.0129], ["C", 0.8355, 0.5055, 0.0137], ["C", 0.0041, 0.8386, 0.0133], ["C", 0.0024, 0.3363, 0.0138], ["Si", 0.1665, 0.667, 0.0563], ["Si", 0.3335, 0.0, 0.0558], ["Si", 0.1673, 0.1676, 0.0561], ["Si", 0.3343, 0.5002, 0.0563], ["Si", 0.501, 0.835, 0.056], ["Si", 0.5004, 0.3336, 0.0556], ["Si", 0.6668, 0.6668, 0.0557], ["Si", 0.8333, 0.0008, 0.0561], ["Si", 0.6668, 0.1673, 0.0553], ["Si", 0.8338, 0.5008, 0.0558], ["Si", 0.0008, 0.8341, 0.0557], ["Si", 0.0001, 0.3338, 0.0559], ["C", 0.1667, 0.5, 0.0699], ["C", 0.3333, 0.8333, 0.0699], ["C", 0.1667, 1.0, 0.0699], ["C", 0.3333, 0.3333, 0.0699], ["C", 0.5, 0.6667, 0.0699], ["C", 0.5, 0.1667, 0.0699], ["C", 0.6667, 0.5, 0.0699], ["C", 0.8333, 0.8333, 0.0699], ["C", 0.6667, 1.0, 0.0699], ["C", 0.8333, 0.3333, 0.0699], ["C", 0.0, 0.6667, 0.0699], ["C", 0.0, 0.1667, 0.0699], ["Si", 0.1667, 0.5, 0.112], ["Si", 0.3333, 0.8333, 0.112], ["Si", 0.1667, 1.0, 0.112], ["Si", 0.3333, 0.3333, 0.112], ["Si", 0.5, 0.6667, 0.112], ["Si", 0.5, 0.1667, 0.112], ["Si", 0.6667, 0.5, 0.112], ["Si", 0.8333, 0.8333, 0.112], ["Si", 0.6667, 1.0, 0.112], ["Si", 0.8333, 0.3333, 0.112], ["Si", 0.0, 0.6667, 0.112], ["Si", 0.0, 0.1667, 0.112], ["C", 0.1667, 0.6667, 0.1261], ["C", 0.3333, 0.0, 0.1261], ["C", 0.1667, 0.1667, 0.1261], ["C", 0.3333, 0.5, 0.1261], ["C", 0.5, 0.8333, 0.1261], ["C", 0.5, 0.3333, 0.1261], ["C", 0.6667, 0.6667, 0.1261], ["C", 0.8333, 0.0, 0.1261], ["C", 0.6667, 0.1667, 0.1261], ["C", 0.8333, 0.5, 0.1261], ["C", 0.0, 0.8333, 0.1261], ["C", 0.0, 0.3333, 0.1261], ["Si", 0.1667, 0.6667, 0.168], ["Si", 0.3333, 0.0, 0.168], ["Si", 0.1667, 0.1667, 0.168], ["Si", 0.3333, 0.5, 0.168], ["Si", 0.5, 0.8333, 0.168], ["Si", 0.5, 0.3333, 0.168], ["Si", 0.6667, 0.6667, 0.168], ["Si", 0.8333, 0.0, 0.168], ["Si", 0.6667, 0.1667, 0.168], ["Si", 0.8333, 0.5, 0.168], ["Si", 0.0, 0.8333, 0.168], ["Si", 0.0, 0.3333, 0.168], ["C", 1.0, 0.5, 0.1819], ["C", 0.1667, 0.8333, 0.1819], ["C", 0.0, 0.0, 0.1819], ["C", 0.1667, 0.3333, 0.1819], ["C", 0.3333, 0.6667, 0.1819], ["C", 0.3333, 0.1667, 0.1819], ["C", 0.5, 0.5, 0.1819], ["C", 0.6667, 0.8333, 0.1819], ["C", 0.5, 1.0, 0.1819], ["C", 0.6667, 0.3333, 0.1819], ["C", 0.8333, 0.6667, 0.1819], ["C", 0.8333, 0.1667, 0.1819], ["Si", 1.0, 0.5, 0.224], ["Si", 0.1667, 0.8333, 0.224], ["Si", 0.0, 0.0, 0.224], ["Si", 0.1667, 0.3333, 0.224], ["Si", 0.3333, 0.6667, 0.224], ["Si", 0.3333, 0.1667, 0.224], ["Si", 0.5, 0.5, 0.224], ["Si", 0.6667, 0.8333, 0.224], ["Si", 0.5, 1.0, 0.224], ["Si", 0.6667, 0.3333, 0.224], ["Si", 0.8333, 0.6667, 0.224], ["Si", 0.8333, 0.1667, 0.224], ["C", 0.1667, 0.6667, 0.2381], ["C", 0.3333, 0.0, 0.2381], ["C", 0.1667, 0.1667, 0.2381], ["C", 0.3333, 0.5, 0.2381], ["C", 0.5, 0.8333, 0.2381], ["C", 0.5, 0.3333, 0.2381], ["C", 0.6667, 0.6667, 0.2381], ["C", 0.8333, 0.0, 0.2381], ["C", 0.6667, 0.1667, 0.2381], ["C", 0.8333, 0.5, 0.2381], ["C", 0.0, 0.8333, 0.2381], ["C", 0.0, 0.3333, 0.2381], ["H", 0.1667, 0.6667, 0.2619], ["H", 0.3333, 0.0, 0.2619], ["H", 0.1667, 0.1667, 0.2619], ["H", 0.3333, 0.5, 0.2619], ["H", 0.5, 0.8333, 0.2619], ["H", 0.5, 0.3333, 0.2619], ["H", 0.6667, 0.6667, 0.2619], ["H", 0.8333, 0.0, 0.2619], ["H", 0.6667, 0.1667, 0.2619], ["H", 0.8333, 0.5, 0.2619], ["H", 0.0, 0.8333, 0.2619], ["H", 0.0, 0.3333, 0.2619], ["Mg", 0.6476, 0.676, 0.94], ["O", 0.3781, 0.4234, 0.8684], ["O", 0.1154, 0.8875, 0.7639], ["Mg", 0.9333, 0.893, 0.7726], ["La", 0.8117, 0.4219, 0.8479], ["Mg", 0.4999, 0.8148, 0.8878], ["O", 0.2009, 0.3747, 0.8083], ["O", 0.3864, 0.9272, 0.816], ["Mg", 0.469, 0.8083, 0.6692], ["O", 0.9954, 0.4973, 0.6462], ["O", 0.5206, 0.9479, 0.7504], ["O", 0.4777, 0.6578, 0.9149], ["La", 0.9399, 0.2456, 0.8009], ["La", 0.2177, 0.8376, 0.8616], ["O", 0.458, 0.6507, 0.7952], ["O", 0.474, 0.6687, 0.7015], ["O", 0.6603, 0.3359, 0.6457], ["Mg", 0.6057, 0.163, 0.8943], ["Mg", 0.8942, 0.7717, 0.884], ["O", 0.3368, 0.1626, 0.9638], ["O", 0.9718, 0.6421, 0.8721], ["Mg", 0.501, 0.3257, 0.943], ["O", 0.5836, 0.2073, 0.8541], ["O", 0.3375, 0.6723, 0.9666], ["Mg", 0.3034, 0.4868, 0.6767], ["O", 0.4011, 0.1507, 0.7631], ["O", 0.7914, 0.346, 0.8977], ["La", 0.9675, 0.6188, 0.773], ["La", 0.1636, 0.4429, 0.8732], ["La", 0.8362, 0.4918, 0.6889], ["O", 0.4821, 0.4938, 0.6454], ["O", 0.0049, 0.0015, 0.6481], ["O", 0.6853, 0.985, 0.8129], ["Mg", 0.0191, 0.1892, 0.9429], ["O", 0.9804, 0.0488, 0.8005], ["O", 0.3205, 0.6899, 0.8552], ["Mg", 0.0226, 0.845, 0.6673], ["Mg", 0.3378, 0.9224, 0.774], ["Mg", 0.0972, 0.0642, 0.8832], ["O", 0.5056, 0.1801, 0.696], ["O", 0.4527, 0.2053, 0.908], ["O", 0.3452, 0.3395, 0.6995], ["Mg", 0.2392, 0.5767, 0.7931], ["Mg", 0.6638, 0.0019, 0.9435], ["La", 0.65, 0.2048, 0.7405], ["O", 0.6793, 0.357, 0.9626], ["O", 0.8166, 0.7298, 0.8007], ["O", 0.0244, 0.1861, 0.6995], ["O", 0.4542, 0.335, 0.8199], ["Mg", 0.5545, 0.5958, 0.8821], ["O", 0.1673, 0.3281, 0.6462], ["O", 0.6536, 0.8297, 0.649], ["O", 0.8399, 0.1656, 0.9629], ["Mg", 0.1694, 0.169, 0.6735], ["Mg", 0.1607, 0.6614, 0.6733], ["O", 0.1878, 0.0152, 0.6979], ["O", 0.758, 0.8453, 0.7487], ["Mg", 0.3424, 0.0268, 0.9327], ["O", 0.5783, 0.4835, 0.7575], ["O", 0.6738, 0.8429, 0.9639], ["O", 0.1789, 0.346, 0.9642], ["O", 0.4984, 0.9929, 0.6469], ["Mg", 0.0175, 0.8653, 0.9468], ["Mg", 0.4248, 0.2545, 0.8638], ["O", 0.7959, 0.2295, 0.6973], ["Mg", 0.5067, 0.5134, 0.7205], ["Mg", 0.3208, 0.5193, 0.9413], ["Mg", 0.6488, 0.6541, 0.6645], ["Mg", 0.4949, 0.3382, 0.67], ["O", 0.3254, 0.8333, 0.6968], ["O", 0.0176, 0.7109, 0.6981], ["O", 0.0493, 0.2042, 0.9008], ["O", 0.1742, 0.8331, 0.9625], ["Mg", 0.5513, 0.3372, 0.785], ["Mg", 0.1678, 0.8522, 0.7222], ["Mg", 0.7905, 0.8739, 0.8298], ["O", 0.4958, 0.4966, 0.9626], ["O", 0.9184, 0.2714, 0.851], ["O", 0.887, 0.4361, 0.7401], ["Mg", 0.6555, 0.1702, 0.6652], ["O", 0.6475, 0.521, 0.6933], ["O", 0.3171, 0.6513, 0.6464], ["O", 0.8432, 0.6868, 0.9628], ["O", 0.0329, 0.5181, 0.8086], ["O", 0.1763, 0.8341, 0.6457], ["O", 0.2347, 0.0792, 0.8528], ["O", 0.122, 0.4789, 0.6953], ["O", 0.0056, 0.0202, 0.9647], ["Mg", 0.6892, 0.9597, 0.7698], ["O", 0.359, 0.885, 0.9048], ["O", 0.7259, 0.6205, 0.9054], ["O", 0.8413, 0.145, 0.7503], ["O", 0.6691, 0.0166, 0.9006], ["O", 0.837, 0.6828, 0.6472], ["La", 0.8169, 0.0077, 0.7042], ["Mg", 0.3876, 0.7557, 0.7301], ["Mg", 0.4885, 0.8012, 0.8249], ["Mg", 0.3416, 0.0044, 0.6718], ["La", 0.2264, 0.1429, 0.8044], ["Mg", 0.9833, 0.3296, 0.7235], ["O", 0.6017, 0.7512, 0.8537], ["Mg", 0.5814, 0.1006, 0.8196], ["Mg", 0.9962, 0.319, 0.6659], ["O", 0.0826, 0.9017, 0.907], ["O", 0.1454, 0.5439, 0.9184], ["Mg", 0.857, 0.1008, 0.8787], ["O", 0.9027, 0.9456, 0.8663], ["O", 0.8237, 0.1629, 0.6453], ["O", 0.2308, 0.7055, 0.7606], ["La", 0.899, 0.5192, 0.9271], ["Mg", 0.6397, 0.6654, 0.7764], ["O", 0.6998, 0.2798, 0.7946], ["Mg", 0.344, 0.1777, 0.7217], ["Mg", 0.2653, 0.7394, 0.9355], ["O", 0.3333, 0.1667, 0.6464], ["Mg", 0.4072, 0.4866, 0.8246], ["O", 0.4962, 0.0028, 0.9625]]}, "structure_after_r2scan": {"lattice_angstrom": [[9.228, 5.328, 0.0], [-9.228, 5.328, 0.0], [0.0, 0.0, 44.952]], "sites_fractional": [["Si", 0.9958, 0.497, 0.6095], ["Si", 0.1668, 0.8307, 0.6089], ["Si", 0.9983, 0.9982, 0.611], ["Si", 0.1652, 0.3295, 0.6092], ["Si", 0.3262, 0.6592, 0.6093], ["Si", 0.331, 0.1639, 0.6094], ["Si", 0.4928, 0.4955, 0.6088], ["Si", 0.6633, 0.8321, 0.6112], ["Si", 0.4969, 0.9956, 0.6091], ["Si", 0.6639, 0.3332, 0.6089], ["Si", 0.8324, 0.6672, 0.6102], ["Si", 0.8299, 0.1623, 0.6088], ["C", 0.1631, 0.6631, 0.5953], ["C", 0.3324, 0.9982, 0.5955], ["C", 0.1641, 0.1632, 0.5957], ["C", 0.329, 0.4965, 0.5948], ["C", 0.4963, 0.8288, 0.5963], ["C", 0.4969, 0.3312, 0.5952], ["C", 0.6637, 0.6652, 0.5967], ["C", 0.8307, 0.9957, 0.5963], ["C", 0.6633, 0.1644, 0.5956], ["C", 0.831, 0.4998, 0.5958], ["C", 0.9994, 0.8325, 0.5961], ["C", 0.9979, 0.3307, 0.5957], ["Si", 0.1659, 0.6658, 0.5536], ["Si", 0.3333, 0.9999, 0.5536], ["Si", 0.166, 0.1657, 0.5538], ["Si", 0.3323, 0.4993, 0.5534], ["Si", 0.4995, 0.8323, 0.5539], ["Si", 0.4993, 0.3329, 0.5535], ["Si", 0.6663, 0.6667, 0.5542], ["Si", 0.8329, 0.9987, 0.5541], ["Si", 0.6658, 0.1662, 0.5536], ["Si", 0.833, 0.5003, 0.5538], ["Si", 0.9998, 0.8333, 0.554], ["Si", 0.9998, 0.333, 0.5538], ["C", 0.1667, 0.5, 0.5397], ["C", 0.3333, 0.8333, 0.5397], ["C", 0.1667, 1.0, 0.5397], ["C", 0.3333, 0.3333, 0.5397], ["C", 0.5, 0.6667, 0.5397], ["C", 0.5, 0.1667, 0.5397], ["C", 0.6667, 0.5, 0.5397], ["C", 0.8333, 0.8333, 0.5397], ["C", 0.6667, 1.0, 0.5397], ["C", 0.8333, 0.3333, 0.5397], ["C", 0.0, 0.6667, 0.5397], ["C", 0.0, 0.1667, 0.5397], ["Si", 0.1667, 0.5, 0.4976], ["Si", 0.3333, 0.8333, 0.4976], ["Si", 0.1667, 1.0, 0.4976], ["Si", 0.3333, 0.3333, 0.4976], ["Si", 0.5, 0.6667, 0.4976], ["Si", 0.5, 0.1667, 0.4976], ["Si", 0.6667, 0.5, 0.4976], ["Si", 0.8333, 0.8333, 0.4976], ["Si", 0.6667, 1.0, 0.4976], ["Si", 0.8333, 0.3333, 0.4976], ["Si", 0.0, 0.6667, 0.4976], ["Si", 0.0, 0.1667, 0.4976], ["C", 0.1667, 0.6667, 0.4836], ["C", 0.3333, 0.0, 0.4836], ["C", 0.1667, 0.1667, 0.4836], ["C", 0.3333, 0.5, 0.4836], ["C", 0.5, 0.8333, 0.4836], ["C", 0.5, 0.3333, 0.4836], ["C", 0.6667, 0.6667, 0.4836], ["C", 0.8333, 0.0, 0.4836], ["C", 0.6667, 0.1667, 0.4836], ["C", 0.8333, 0.5, 0.4836], ["C", 0.0, 0.8333, 0.4836], ["C", 0.0, 0.3333, 0.4836], ["Si", 0.1667, 0.6667, 0.4416], ["Si", 0.3333, 0.0, 0.4416], ["Si", 0.1667, 0.1667, 0.4416], ["Si", 0.3333, 0.5, 0.4416], ["Si", 0.5, 0.8333, 0.4416], ["Si", 0.5, 0.3333, 0.4416], ["Si", 0.6667, 0.6667, 0.4416], ["Si", 0.8333, 0.0, 0.4416], ["Si", 0.6667, 0.1667, 0.4416], ["Si", 0.8333, 0.5, 0.4416], ["Si", 0.0, 0.8333, 0.4416], ["Si", 0.0, 0.3333, 0.4416], ["C", 1.0, 0.5, 0.4277], ["C", 0.1667, 0.8333, 0.4277], ["C", 0.0, 0.0, 0.4277], ["C", 0.1667, 0.3333, 0.4277], ["C", 0.3333, 0.6667, 0.4277], ["C", 0.3333, 0.1667, 0.4277], ["C", 0.5, 0.5, 0.4277], ["C", 0.6667, 0.8333, 0.4277], ["C", 0.5, 1.0, 0.4277], ["C", 0.6667, 0.3333, 0.4277], ["C", 0.8333, 0.6667, 0.4277], ["C", 0.8333, 0.1667, 0.4277], ["Si", 1.0, 0.5, 0.3856], ["Si", 0.1667, 0.8333, 0.3856], ["Si", 0.0, 0.0, 0.3856], ["Si", 0.1667, 0.3333, 0.3856], ["Si", 0.3333, 0.6667, 0.3856], ["Si", 0.3333, 0.1667, 0.3856], ["Si", 0.5, 0.5, 0.3856], ["Si", 0.6667, 0.8333, 0.3856], ["Si", 0.5, 1.0, 0.3856], ["Si", 0.6667, 0.3333, 0.3856], ["Si", 0.8333, 0.6667, 0.3856], ["Si", 0.8333, 0.1667, 0.3856], ["C", 0.1667, 0.6667, 0.3716], ["C", 0.3333, 0.0, 0.3716], ["C", 0.1667, 0.1667, 0.3716], ["C", 0.3333, 0.5, 0.3716], ["C", 0.5, 0.8333, 0.3716], ["C", 0.5, 0.3333, 0.3716], ["C", 0.6667, 0.6667, 0.3716], ["C", 0.8333, 0.0, 0.3716], ["C", 0.6667, 0.1667, 0.3716], ["C", 0.8333, 0.5, 0.3716], ["C", 0.0, 0.8333, 0.3716], ["C", 0.0, 0.3333, 0.3716], ["H", 0.1667, 0.6667, 0.3478], ["H", 0.3333, 0.0, 0.3478], ["H", 0.1667, 0.1667, 0.3478], ["H", 0.3333, 0.5, 0.3478], ["H", 0.5, 0.8333, 0.3478], ["H", 0.5, 0.3333, 0.3478], ["H", 0.6667, 0.6667, 0.3478], ["H", 0.8333, 0.0, 0.3478], ["H", 0.6667, 0.1667, 0.3478], ["H", 0.8333, 0.5, 0.3478], ["H", 0.0, 0.8333, 0.3478], ["H", 0.0, 0.3333, 0.3478], ["Si", 0.0028, 0.5016, 0.0081], ["Si", 0.1706, 0.8364, 0.9995], ["Si", 0.0023, 0.0067, 0.0002], ["Si", 0.1734, 0.3376, 0.0], ["Si", 0.3388, 0.67, 0.0013], ["Si", 0.3341, 0.1662, 0.9995], ["Si", 0.5006, 0.4989, 0.9996], ["Si", 0.6689, 0.8353, 0.9996], ["Si", 0.5004, 0.0021, 0.999], ["Si", 0.6688, 0.3354, 0.9981], ["Si", 0.8358, 0.6727, 0.9988], ["Si", 0.8328, 0.1662, 0.9991], ["C", 0.1693, 0.6696, 0.0144], ["C", 0.3343, 0.0001, 0.014], ["C", 0.1697, 0.1702, 0.0142], ["C", 0.337, 0.5024, 0.0145], ["C", 0.5034, 0.8373, 0.0142], ["C", 0.5023, 0.3339, 0.0135], ["C", 0.6678, 0.6669, 0.0133], ["C", 0.8344, 0.0021, 0.0143], ["C", 0.6685, 0.1695, 0.013], ["C", 0.8355, 0.5037, 0.0131], ["C", 0.0032, 0.837, 0.0132], ["C", 0.0018, 0.3334, 0.0136], ["Si", 0.1675, 0.6679, 0.057], ["Si", 0.3334, 0.0002, 0.0557], ["Si", 0.1677, 0.1673, 0.0558], ["Si", 0.3347, 0.5, 0.0561], ["Si", 0.5013, 0.8344, 0.0558], ["Si", 0.5, 0.3328, 0.0555], ["Si", 0.6667, 0.6669, 0.0555], ["Si", 0.8328, 1.0, 0.0558], ["Si", 0.6662, 0.1664, 0.0553], ["Si", 0.8328, 0.5005, 0.0564], ["Si", 0.0006, 0.8346, 0.0555], ["Si", 0.9999, 0.3322, 0.0566], ["C", 0.1667, 0.5, 0.0699], ["C", 0.3333, 0.8333, 0.0699], ["C", 0.1667, 1.0, 0.0699], ["C", 0.3333, 0.3333, 0.0699], ["C", 0.5, 0.6667, 0.0699], ["C", 0.5, 0.1667, 0.0699], ["C", 0.6667, 0.5, 0.0699], ["C", 0.8333, 0.8333, 0.0699], ["C", 0.6667, 1.0, 0.0699], ["C", 0.8333, 0.3333, 0.0699], ["C", 0.0, 0.6667, 0.0699], ["C", 0.0, 0.1667, 0.0699], ["Si", 0.1667, 0.5, 0.112], ["Si", 0.3333, 0.8333, 0.112], ["Si", 0.1667, 1.0, 0.112], ["Si", 0.3333, 0.3333, 0.112], ["Si", 0.5, 0.6667, 0.112], ["Si", 0.5, 0.1667, 0.112], ["Si", 0.6667, 0.5, 0.112], ["Si", 0.8333, 0.8333, 0.112], ["Si", 0.6667, 1.0, 0.112], ["Si", 0.8333, 0.3333, 0.112], ["Si", 0.0, 0.6667, 0.112], ["Si", 0.0, 0.1667, 0.112], ["C", 0.1667, 0.6667, 0.1261], ["C", 0.3333, 0.0, 0.1261], ["C", 0.1667, 0.1667, 0.1261], ["C", 0.3333, 0.5, 0.1261], ["C", 0.5, 0.8333, 0.1261], ["C", 0.5, 0.3333, 0.1261], ["C", 0.6667, 0.6667, 0.1261], ["C", 0.8333, 0.0, 0.1261], ["C", 0.6667, 0.1667, 0.1261], ["C", 0.8333, 0.5, 0.1261], ["C", 0.0, 0.8333, 0.1261], ["C", 0.0, 0.3333, 0.1261], ["Si", 0.1667, 0.6667, 0.168], ["Si", 0.3333, 0.0, 0.168], ["Si", 0.1667, 0.1667, 0.168], ["Si", 0.3333, 0.5, 0.168], ["Si", 0.5, 0.8333, 0.168], ["Si", 0.5, 0.3333, 0.168], ["Si", 0.6667, 0.6667, 0.168], ["Si", 0.8333, 0.0, 0.168], ["Si", 0.6667, 0.1667, 0.168], ["Si", 0.8333, 0.5, 0.168], ["Si", 0.0, 0.8333, 0.168], ["Si", 0.0, 0.3333, 0.168], ["C", 1.0, 0.5, 0.1819], ["C", 0.1667, 0.8333, 0.1819], ["C", 0.0, 0.0, 0.1819], ["C", 0.1667, 0.3333, 0.1819], ["C", 0.3333, 0.6667, 0.1819], ["C", 0.3333, 0.1667, 0.1819], ["C", 0.5, 0.5, 0.1819], ["C", 0.6667, 0.8333, 0.1819], ["C", 0.5, 1.0, 0.1819], ["C", 0.6667, 0.3333, 0.1819], ["C", 0.8333, 0.6667, 0.1819], ["C", 0.8333, 0.1667, 0.1819], ["Si", 1.0, 0.5, 0.224], ["Si", 0.1667, 0.8333, 0.224], ["Si", 0.0, 0.0, 0.224], ["Si", 0.1667, 0.3333, 0.224], ["Si", 0.3333, 0.6667, 0.224], ["Si", 0.3333, 0.1667, 0.224], ["Si", 0.5, 0.5, 0.224], ["Si", 0.6667, 0.8333, 0.224], ["Si", 0.5, 1.0, 0.224], ["Si", 0.6667, 0.3333, 0.224], ["Si", 0.8333, 0.6667, 0.224], ["Si", 0.8333, 0.1667, 0.224], ["C", 0.1667, 0.6667, 0.2381], ["C", 0.3333, 0.0, 0.2381], ["C", 0.1667, 0.1667, 0.2381], ["C", 0.3333, 0.5, 0.2381], ["C", 0.5, 0.8333, 0.2381], ["C", 0.5, 0.3333, 0.2381], ["C", 0.6667, 0.6667, 0.2381], ["C", 0.8333, 0.0, 0.2381], ["C", 0.6667, 0.1667, 0.2381], ["C", 0.8333, 0.5, 0.2381], ["C", 0.0, 0.8333, 0.2381], ["C", 0.0, 0.3333, 0.2381], ["H", 0.1667, 0.6667, 0.2619], ["H", 0.3333, 0.0, 0.2619], ["H", 0.1667, 0.1667, 0.2619], ["H", 0.3333, 0.5, 0.2619], ["H", 0.5, 0.8333, 0.2619], ["H", 0.5, 0.3333, 0.2619], ["H", 0.6667, 0.6667, 0.2619], ["H", 0.8333, 0.0, 0.2619], ["H", 0.6667, 0.1667, 0.2619], ["H", 0.8333, 0.5, 0.2619], ["H", 0.0, 0.8333, 0.2619], ["H", 0.0, 0.3333, 0.2619], ["Mg", 0.6429, 0.6689, 0.9394], ["O", 0.3661, 0.4076, 0.867], ["O", 0.108, 0.8698, 0.7634], ["Mg", 0.923, 0.8712, 0.7719], ["La", 0.8042, 0.4006, 0.8451], ["Mg", 0.4956, 0.8056, 0.8883], ["O", 0.1944, 0.3493, 0.8036], ["O", 0.3746, 0.9081, 0.8158], ["Mg", 0.4674, 0.8041, 0.6686], ["O", 0.994, 0.4937, 0.6459], ["O", 0.5124, 0.9312, 0.7497], ["O", 0.4703, 0.645, 0.9146], ["La", 0.935, 0.2248, 0.7996], ["La", 0.2093, 0.8223, 0.8622], ["O", 0.4492, 0.6297, 0.7961], ["O", 0.4715, 0.6605, 0.7001], ["O", 0.659, 0.3323, 0.6454], ["Mg", 0.6022, 0.1509, 0.8937], ["Mg", 0.8766, 0.7558, 0.8813], ["O", 0.3391, 0.1621, 0.9637], ["O", 0.9556, 0.6248, 0.8694], ["Mg", 0.5011, 0.3243, 0.9422], ["O", 0.5766, 0.1868, 0.8533], ["O", 0.3314, 0.6687, 0.966], ["Mg", 0.3035, 0.4822, 0.6757], ["O", 0.3934, 0.1338, 0.7621], ["O", 0.7884, 0.3321, 0.896], ["La", 0.9645, 0.603, 0.773], ["La", 0.1544, 0.4298, 0.8737], ["La", 0.8335, 0.485, 0.6886], ["O", 0.4808, 0.4902, 0.645], ["O", 0.0043, 0.9982, 0.6477], ["O", 0.6755, 0.9671, 0.8112], ["Mg", 0.0166, 0.184, 0.9429], ["O", 0.9717, 0.0261, 0.7996], ["O", 0.3142, 0.6768, 0.8568], ["Mg", 0.0212, 0.8405, 0.6668], ["Mg", 0.3319, 0.9001, 0.7736], ["Mg", 0.0886, 0.0468, 0.8832], ["O", 0.5039, 0.1746, 0.6956], ["O", 0.4546, 0.1993, 0.9079], ["O", 0.3427, 0.333, 0.6987], ["Mg", 0.2329, 0.5539, 0.791], ["Mg", 0.6635, 0.9974, 0.9436], ["La", 0.6448, 0.1887, 0.7398], ["O", 0.6787, 0.355, 0.9623], ["O", 0.8088, 0.71, 0.8005], ["O", 0.0238, 0.1805, 0.6988], ["O", 0.4458, 0.3114, 0.8195], ["Mg", 0.5407, 0.5807, 0.8811], ["O", 0.1662, 0.3248, 0.6457], ["O", 0.6518, 0.8262, 0.6486], ["O", 0.8388, 0.1632, 0.9628], ["Mg", 0.1695, 0.165, 0.6727], ["Mg", 0.1588, 0.6561, 0.6725], ["O", 0.1851, 0.0093, 0.6973], ["O", 0.7491, 0.8243, 0.7479], ["Mg", 0.3554, 0.0256, 0.9347], ["O", 0.5682, 0.4661, 0.757], ["O", 0.671, 0.8368, 0.9635], ["O", 0.1744, 0.343, 0.964], ["O", 0.4966, 0.9892, 0.6464], ["Mg", 0.0136, 0.8585, 0.9462], ["Mg", 0.4181, 0.2367, 0.8632], ["O", 0.7948, 0.2237, 0.6966], ["Mg", 0.5039, 0.5055, 0.7201], ["Mg", 0.3193, 0.5147, 0.9419], ["Mg", 0.6456, 0.6501, 0.6647], ["Mg", 0.4935, 0.3334, 0.6694], ["O", 0.3226, 0.8266, 0.6961], ["O", 0.0152, 0.7053, 0.6975], ["O", 0.0452, 0.1911, 0.9009], ["O", 0.1724, 0.8309, 0.9625], ["Mg", 0.5423, 0.3192, 0.7842], ["Mg", 0.165, 0.8469, 0.7215], ["Mg", 0.7848, 0.8638, 0.8287], ["O", 0.4936, 0.4932, 0.9626], ["O", 0.9163, 0.2554, 0.8502], ["O", 0.8815, 0.4249, 0.7397], ["Mg", 0.6541, 0.1655, 0.6646], ["O", 0.6451, 0.5152, 0.6929], ["O", 0.3158, 0.648, 0.6459], ["O", 0.8401, 0.6823, 0.9624], ["O", 0.0306, 0.4971, 0.8078], ["O", 0.175, 0.8307, 0.6453], ["O", 0.2278, 0.0608, 0.8532], ["O", 0.1218, 0.4736, 0.6951], ["O", 0.0057, 0.0157, 0.9641], ["Mg", 0.6807, 0.9405, 0.7682], ["O", 0.3567, 0.8799, 0.9055], ["O", 0.7128, 0.6039, 0.9045], ["O", 0.8353, 0.1287, 0.7495], ["O", 0.666, 0.006, 0.9008], ["O", 0.8345, 0.6797, 0.6469], ["La", 0.8195, 0.9997, 0.7022], ["Mg", 0.3804, 0.7416, 0.7287], ["Mg", 0.4795, 0.7811, 0.8255], ["Mg", 0.3393, 0.9992, 0.6712], ["La", 0.218, 0.1161, 0.8035], ["Mg", 0.9815, 0.3219, 0.7231], ["O", 0.6006, 0.7447, 0.8545], ["Mg", 0.5708, 0.081, 0.8183], ["Mg", 0.9958, 0.315, 0.6655], ["O", 0.0598, 0.8732, 0.9056], ["O", 0.1309, 0.5369, 0.9186], ["Mg", 0.8518, 0.0888, 0.8785], ["O", 0.897, 0.9364, 0.8651], ["O", 0.8237, 0.1605, 0.6448], ["O", 0.2268, 0.6858, 0.7598], ["La", 0.886, 0.5162, 0.9225], ["Mg", 0.6312, 0.6465, 0.7768], ["O", 0.6925, 0.2636, 0.7938], ["Mg", 0.342, 0.1718, 0.7212], ["Mg", 0.2537, 0.7311, 0.935], ["O", 0.3325, 0.1626, 0.6459], ["Mg", 0.3913, 0.4568, 0.8227], ["O", 0.4994, 0.0028, 0.9627]]}, "definitions": "The barrier for holes is the channel's valence edge less the insulator's, and that for electrons is the insulator's conduction edge less the channel's. By our own rule, the glass's valence edge passes over one filled level for every 20 anions, which in oxides usually puts it 0.2 to 0.7 eV under the highest, and with nitrogen can put it further. Its conduction edge passes over up to as many empty levels that are spread over fewer than ten atoms.", "run_times": ["r²SCAN and HSE06 on the channel's crystal (8 atoms): 8 s on 16 vCPUs (Intel Xeon).", "melt, quench and vibrations of the glass with PET-MAD, 6 runs (126 atoms): 1,002 to 2,464 s each on 4 vCPUs (AMD EPYC, Intel Xeon).", "r²SCAN relaxation of the glass in the DFT code, 6 runs (126 atoms): 178 to 383 s each on 16 vCPUs (AMD EPYC, Intel Xeon).", "levels of the glass in the DFT code, once with HSE06 and twice with dielectric-dependent PBE0, 6 runs (126 atoms): 284 to 640 s each on 16 vCPUs (AMD EPYC, Intel Xeon).", "melt and quench of the insulator on the channel with PET-MAD, 10 runs (285 atoms): 657 to 2,538 s each on 16 vCPUs (AMD EPYC, Intel Xeon).", "r²SCAN relaxation of the stack in the DFT code, 10 runs (381 atoms): 284 to 684 s each on 16 vCPUs (Intel Xeon)."]}